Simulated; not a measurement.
{"material": "amorphous Si₃₇C₃₁H₁₈N₁₄ at 2.300 g/cm³", "family": "covalent amorphous films", "design": {"base": "Si", "second": "C", "second_percent": 31, "third": "H", "third_percent": 18, "fourth": "N", "fourth_percent": 14, "packing": 89}, "nominal_atomic_percent": {"C": 31.0, "H": 18.0, "N": 14.0, "Si": 37.0}, "method": "One cell of this glass, which learned potentials quenched from the melt and DFT then relaxed. One cell's values scatter about the glass's. Springs hindered gas molecules from forming while it was hot, and where there is Si they also hinder any O from bonding to C or H. The density is an input. So fast a quench leaves far more dangling bonds than a real film has, and the composition may really crystallise or unmix. VASP then calculated the cells in r²SCAN+rVV10 at one k-point, without spin. A cell counts as relaxed if no force is over 0.15 eV/Å. A learned potential proposes how the ions follow a strain or a field, and directions in which it slides are pinned. That can leave one cell's modulus a fifth too high. The moduli are Voigt's averages, an upper bound. Neighbours are counted within 0.4 Å of the sum of their covalent radii but not across four-membered rings, and their means are over the atoms other than hydrogen. The mean bond length averages each kind of bond's median, and leaves out bonds to hydrogen. The formation energy is from the elements' crystals and molecules, whose runs had their own cutoff and k-meshes, with no correction. The electrons' responses are plain r²SCAN's. The spectrum is of independent electrons on a finer mesh, with the empty bands raised by HSE06's shift. The index is at 633 nm, from ε∞ in a finite field, with that spectrum's dispersion. A defect's absorption can pull a cell's index below √ε∞.", "check_against_measurements": {"summary": "Against measurements on deposited films, at their measured densities, this method's mean error, and its root-mean-square error in a change, were: Young's modulus 15% high and 31% (9 cases, and 4 with no value); index 31% high and 76% (10 cases, and 7 with no value); dielectric constant κ 4% low and 23% (13 cases, and 1 with no value). Over amorphous materials of all sorts, they were 1% high and 2% for 50 bond lengths, and 1% high and 13% for 53 coordination numbers. The index did no better than predicting no change. No formation energy or thermal conductivity was compared.", "properties": {"Young's modulus": {"bar": "missed, with an error in a change of 31%, against a bar of 22% and 143% for predicting no change", "least_change_taken_as_resolved": "37%"}, "dielectric constant κ": {"bar": "missed, with an error in a change of 23%, against a bar of 15% and 40% for predicting no change", "least_change_taken_as_resolved": "27%"}, "mean bond length": {"bar": "missed, with an error in a change of 2.7% among films, against a bar of 2% and 22% for predicting no change", "least_change_taken_as_resolved": "4%"}, "mean coordination number": {"bar": "missed, with an error in a change of 13% (15% among films), against a bar of 10% and 69% for predicting no change", "least_change_taken_as_resolved": "17%"}}, "failed": {"refractive index": "an error in a change of 76%, against a bar of 3.5% and 18% for predicting no change"}}, "atoms_in_the_cell": {"C": 35, "H": 20, "N": 16, "Si": 42}, "density_g_per_cm3": 2.3, "youngs_modulus_gpa": 180.045, "mean_coordination": 3.763, "mean_bond_length_angstrom": 1.857, "formation_energy_ev_per_atom": -0.165, "pressure_gpa": -7.731, "static_dielectric_constant": 8.582, "refractive_index": 2.305, "bulk_modulus_gpa": 85.163, "shear_modulus_gpa": 78.441, "electronic_dielectric_constant": 4.956, "hse06_gap_between_levels_at_gamma_ev": 1.219, "failures": [], "structure_from_the_learned_potential": {"cubic_cell_side_angstrom": 11.001, "positions_angstrom": {"C": [[2.426, 7.095, 8.903], [3.271, 2.865, 5.326], [10.335, 2.358, 5.758], [5.271, 1.913, 10.089], [1.82, 3.998, 1.72], [2.513, 7.065, 2.708], [7.39, 0.27, 8.936], [9.325, 5.14, 5.74], [4.265, 10.373, 9.63], [8.188, 4.788, 3.198], [1.869, 0.88, 7.565], [8.876, 9.091, 6.105], [7.6, 2.005, 1.627], [4.169, 5.916, 6.605], [6.819, 4.177, 0.453], [8.884, 2.276, 5.518], [4.02, 4.793, 10.718], [1.765, 8.543, 9.251], [5.95, 9.777, 5.424], [1.161, 4.356, 7.104], [9.049, 4.477, 8.98], [6.214, 4.415, 5.091], [8.625, 10.577, 3.126], [4.993, 0.753, 6.937], [8.2, 0.957, 5.696], [7.426, 9.936, 2.895], [0.207, 4.73, 3.737], [8.01, 1.684, 9.3], [6.104, 4.008, 8.194], [3.295, 3.199, 8.175], [7.433, 6.481, 7.277], [8.364, 8.718, 9.138], [5.19, 7.518, 8.996], [0.052, 10.906, 5.086], [2.22, 2.372, 4.28]], "H": [[9.743, 7.143, 3.669], [0.672, 10.027, 4.89], [2.936, 4.945, 4.06], [7.404, 6.512, 10.043], [1.668, 8.68, 10.331], [6.864, 5.004, 10.745], [10.086, 10.372, 0.232], [9.262, 8.104, 9.299], [9.87, 8.677, 6.379], [8.47, 5.196, 9.584], [2.285, 2.749, 10.543], [4.131, 6.229, 5.553], [2.652, 1.413, 1.837], [6.414, 9.375, 6.339], [2.434, 7.585, 3.675], [1.88, 7.623, 2.011], [8.389, 0.742, 6.761], [2.82, 0.926, 0.171], [0.755, 8.53, 8.833], [3.385, 10.615, 4.981]], "N": [[6.464, 9.375, 0.158], [5.188, 8.693, 2.696], [4.68, 3.125, 2.504], [9.874, 3.859, 0.869], [10.086, 0.068, 8.088], [10.565, 6.658, 8.017], [10.998, 2.384, 9.487], [4.139, 7.744, 0.395], [5.338, 5.902, 2.396], [5.099, 0.367, 1.537], [0.906, 4.863, 10.003], [6.982, 7.246, 4.429], [3.449, 9.096, 7.119], [10.582, 1.866, 2.69], [5.777, 1.578, 4.17], [9.35, 0.07, 0.069]], "Si": [[9.14, 0.972, 2.01], [4.967, 3.11, 4.471], [10.969, 4.144, 5.657], [2.237, 4.171, 10.946], [0.965, 5.861, 8.472], [9.268, 5.723, 7.528], [6.394, 8.811, 3.928], [3.453, 1.804, 6.909], [8.076, 3.895, 4.995], [7.028, 7.321, 8.866], [10.428, 3.937, 10.145], [1.446, 2.675, 8.359], [2.746, 10.018, 8.477], [3.817, 7.451, 7.693], [4.273, 10.179, 6.078], [6.931, 2.359, 10.835], [9.798, 1.142, 9.456], [5.523, 0.533, 8.735], [6.573, 5.689, 3.667], [2.977, 4.322, 6.697], [9.235, 10.518, 4.871], [6.015, 9.901, 1.724], [7.823, 10.031, 10.298], [5.959, 5.207, 6.842], [7.909, 7.482, 5.87], [2.798, 2.653, 2.577], [4.302, 7.345, 2.073], [6.327, 0.648, 5.52], [0.165, 0.701, 6.779], [5.017, 8.82, 10.298], [8.649, 10.029, 7.863], [1.885, 5.31, 3.08], [0.491, 1.588, 4.285], [4.701, 3.509, 9.273], [9.659, 5.691, 3.952], [7.707, 3.32, 8.49], [4.243, 0.673, 10.995], [5.867, 1.646, 2.443], [8.23, 3.852, 1.596], [3.889, 6.583, 10.105], [0.04, 3.542, 2.195], [5.155, 4.531, 1.289]]}}, "structure_relaxed_by_dft": {"cubic_cell_side_angstrom": 11.001, "positions_angstrom": {"C": [[2.424, 7.11, 8.919], [3.255, 2.899, 5.336], [10.319, 2.45, 5.859], [5.289, 1.893, 10.056], [1.821, 3.989, 1.697], [2.538, 7.05, 2.727], [7.416, 0.198, 8.933], [9.255, 5.354, 5.69], [4.271, 10.367, 9.633], [8.198, 4.767, 3.179], [1.894, 0.879, 7.619], [8.914, 9.053, 6.109], [7.566, 2.013, 1.581], [4.19, 5.955, 6.614], [6.826, 4.184, 0.394], [8.725, 2.446, 5.943], [4.036, 4.781, 10.697], [1.764, 8.547, 9.284], [5.95, 9.769, 5.433], [1.166, 4.438, 7.102], [9.042, 4.362, 8.865], [6.194, 4.459, 5.052], [8.601, 10.616, 3.173], [4.969, 0.735, 6.942], [8.132, 0.999, 5.82], [7.438, 9.963, 2.925], [0.2, 4.75, 3.726], [8.027, 1.653, 9.233], [6.157, 3.839, 8.032], [3.291, 3.238, 8.167], [7.438, 6.477, 7.319], [8.409, 8.676, 9.201], [5.189, 7.528, 9.013], [0.022, 10.975, 5.13], [2.163, 2.408, 4.292]], "H": [[9.735, 7.176, 3.499], [0.64, 10.095, 4.907], [2.938, 4.927, 4.072], [7.41, 6.487, 10.061], [1.691, 8.688, 10.371], [6.838, 5.039, 10.714], [10.079, 10.368, 0.277], [9.263, 8.005, 9.376], [9.956, 8.711, 6.303], [8.294, 4.901, 9.467], [2.321, 2.733, 10.513], [4.178, 6.26, 5.554], [2.672, 1.407, 1.817], [6.453, 9.409, 6.345], [2.472, 7.532, 3.719], [1.896, 7.644, 2.063], [8.183, 0.636, 6.855], [2.814, 0.932, 0.154], [0.74, 8.528, 8.889], [3.38, 10.612, 4.969]], "N": [[6.469, 9.369, 0.183], [5.225, 8.671, 2.716], [4.674, 3.129, 2.481], [9.869, 3.879, 0.841], [10.124, 0.03, 8.115], [10.552, 6.692, 8.077], [0.016, 2.355, 9.507], [4.145, 7.746, 0.412], [5.363, 5.901, 2.356], [5.088, 0.37, 1.538], [0.91, 4.839, 9.972], [7.034, 7.221, 4.415], [3.437, 9.106, 7.134], [10.526, 1.909, 2.703], [5.77, 1.585, 4.16], [9.332, 0.055, 0.12]], "Si": [[9.11, 1.001, 1.98], [4.962, 3.125, 4.476], [10.966, 4.226, 5.662], [2.25, 4.158, 10.921], [0.968, 5.878, 8.477], [9.254, 5.749, 7.605], [6.418, 8.778, 3.973], [3.453, 1.818, 6.92], [8.04, 3.969, 4.997], [7.029, 7.311, 8.889], [10.411, 3.925, 10.105], [1.466, 2.704, 8.385], [2.733, 10.041, 8.493], [3.825, 7.473, 7.701], [4.263, 10.166, 6.077], [6.957, 2.391, 10.73], [9.8, 1.127, 9.448], [5.544, 0.503, 8.729], [6.579, 5.688, 3.639], [2.99, 4.374, 6.685], [9.2, 10.589, 4.959], [6.001, 9.909, 1.74], [7.834, 10.004, 10.322], [5.969, 5.185, 6.833], [8.075, 7.298, 5.833], [2.766, 2.634, 2.595], [4.32, 7.339, 2.079], [6.297, 0.66, 5.535], [0.177, 0.745, 6.833], [5.015, 8.823, 10.31], [8.725, 9.941, 7.885], [1.894, 5.287, 3.078], [0.388, 1.676, 4.367], [4.776, 3.483, 9.189], [9.663, 5.725, 3.855], [7.865, 3.116, 8.02], [4.246, 0.68, 10.982], [5.85, 1.668, 2.429], [8.216, 3.851, 1.56], [3.902, 6.582, 10.116], [0.032, 3.553, 2.175], [5.159, 4.525, 1.251]]}}, "run_times": ["melt and quenches on learned NEPs in LAMMPS, and an anneal on PET-MAD-S 1.6, 6 runs (112 to 113 atoms): 4,426 to 6,214 s each on 4 vCPUs (AMD EPYC).", "r²SCAN+rVV10 relaxation in VASP, 6 runs (112 to 113 atoms): 398 to 4,473 s each on 16 vCPUs (AMD EPYC, Intel Xeon).", "r²SCAN response to a field in VASP, 3 runs (113 atoms): 1,577 to 2,698 s each on 16 vCPUs (AMD EPYC).", "r²SCAN response to a field in VASP (again, by damped steps, as the Born charges had missed their sum rule), 2 runs (113 atoms): 2,510 to 2,611 s each on 16 vCPUs (AMD EPYC, Intel Xeon).", "r²SCAN+rVV10 force constants in VASP, 3 runs (113 atoms): 722 to 1,074 s each on 16 vCPUs (AMD EPYC, Intel Xeon).", "r²SCAN+rVV10 elastic constants in VASP, 6 runs (112 to 113 atoms): 1,121 to 5,248 s each on 16 vCPUs (AMD EPYC).", "HSE06 levels in VASP, 4 runs (112 to 113 atoms): 112 to 745 s each on 16 vCPUs (AMD EPYC).", "r²SCAN optical spectrum in VASP, 4 runs (112 to 113 atoms): 473 to 839 s each on 16 vCPUs (AMD EPYC).", "r²SCAN response to a field in VASP, with no result: 403 s on 16 vCPUs (AMD EPYC)."]}